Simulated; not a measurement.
{"series": "On SnF₄(001), BCl₃ hands one Cl after another to one Sn atom", "what_changes": "the number that the atom has already", "about": "These values are gathered from the members' own records, and the series may have further members that aren't given here. A pair of members is compared in the methods that have both. The methods disagree on it if two put it in opposite orders, each by more than any stated margin, and it's otherwise too close to tell if one is within that margin. Signs are counted likewise. A percentage is null where the mean size is within the margin. Agreement between methods doesn't show that they're right.", "quantities": [{"quantity": "the barrier from the lowest earlier minimum on the surface to the saddle, in eV", "methods_and_checks": ["A model of a step in thermal atomic layer etching. Materials and reagents are varied systematically, so this pair needn't be a known or workable etch. A star marks what is bound to the surface. Each gas is the one written molecule, though some would condense or form dimers, as those of Al and Ga do strongly. Plane-wave PAW DFT on slabs in the DFT code, with no zero-point terms. A learned potential proposed the structures, r²SCAN+rVV10 converged them, and any other method is a single point on those. This sort missed our check against the temperatures at which chlorosilanes begin to exchange Cl for F on fluoride powders, which tests only an order. Over 14 cases, the path's highest point over the free reagent in r²SCAN+rVV10 put 16 of 22 like pairs (73%) in the measured order, where the mark was 75% and chance gives 50%. No other reagent or sort of surface was tested. Si(CH₃)₄, which doesn't react, lay above SiCl₄ on 5 of the 5 fluorides that have both values, where the mark was 5 of 6. No single step's measured barrier was found. RPBE has no dispersion term, so can put a state that dispersion binds, as it does a large adsorbed molecule, far too high. The methods' agreement is therefore also counted without it. A search with twice the effort and another seed led DFT to a highest saddle or a product over 0.1 eV lower in 8 of 28 repeated cases (by up to 1.19 eV), and to another sort of outcome in 3. On bare oxides alone, it found a lower one in 4 of 7. "], "members": [{"member": "0", "note": "F* + BCl₃ → Cl* + BFCl₂. B goes to a terminal F of the same Sn atom.", "r²SCAN+rVV10": 0.48, "HSE06-D3(BJ)": 0.59, "rev-vdW-DF2": 0.54, "RPBE": 0.94, "ωB97M-V": 0.48}, {"member": "1", "note": "F* + BCl₃ → Cl* + BFCl₂. B goes to a terminal F that isn't bonded to that Sn atom. In r²SCAN+rVV10 this path's own products lie 0.6 eV above the saddle. Its path ends far above the lowest product."}, {"member": "2", "note": "F* + BCl₃ → Cl* + BFCl₂. B goes to a terminal F that isn't bonded to that Sn atom. The forms with several ligands are from one search alone. Its starting surface lies 0.1 eV above its lowest form. Its starting surface may be metastable. Its own record lists a doubt.", "r²SCAN+rVV10": 0.6, "HSE06-D3(BJ)": 0.72, "rev-vdW-DF2": 0.46, "RPBE": 0.77, "ωB97M-V": 0.58}], "agreement": {"margin": 0.03, "all methods but RPBE": {"on_each_member's_sign": {"agree": 2, "disagree": 0}, "on_each_pair's_order": {"agree": 0, "disagree": 1}}, "all methods": {"on_each_member's_sign": {"agree": 2, "disagree": 0}, "on_each_pair's_order": {"agree": 0, "disagree": 1}}, "HSE06-D3(BJ) against r²SCAN+rVV10": {"on_each_member's_sign": {"agree": 2, "disagree": 0}, "on_each_pair's_order": {"agree": 1, "disagree": 0}, "mean_difference": 0.115, "mean_absolute_difference_as_percent_of_the_mean_size": 21.3, "mean_absolute_difference_in_changes_between_members_as_percent_of_their_mean_size": 8.3}, "rev-vdW-DF2 against r²SCAN+rVV10": {"on_each_member's_sign": {"agree": 2, "disagree": 0}, "on_each_pair's_order": {"agree": 0, "disagree": 1}, "mean_difference": -0.04, "mean_absolute_difference_as_percent_of_the_mean_size": 18.5, "mean_absolute_difference_in_changes_between_members_as_percent_of_their_mean_size": 166.7}, "ωB97M-V against r²SCAN+rVV10": {"on_each_member's_sign": {"agree": 2, "disagree": 0}, "on_each_pair's_order": {"agree": 1, "disagree": 0}, "mean_difference": -0.01, "mean_absolute_difference_as_percent_of_the_mean_size": 1.9, "mean_absolute_difference_in_changes_between_members_as_percent_of_their_mean_size": 16.7}, "RPBE against r²SCAN+rVV10": {"on_each_member's_sign": {"agree": 2, "disagree": 0}, "on_each_pair's_order": {"agree": 0, "disagree": 1}, "mean_difference": 0.315, "mean_absolute_difference_as_percent_of_the_mean_size": 58.3, "mean_absolute_difference_in_changes_between_members_as_percent_of_their_mean_size": 241.7}}}, {"quantity": "the largest rise on the whole way from the reactants to the products, any desorption included, in eV", "methods_and_checks": ["A model of a step in thermal atomic layer etching. Materials and reagents are varied systematically, so this pair needn't be a known or workable etch. A star marks what is bound to the surface. Each gas is the one written molecule, though some would condense or form dimers, as those of Al and Ga do strongly. Plane-wave PAW DFT on slabs in the DFT code, with no zero-point terms. A learned potential proposed the structures, r²SCAN+rVV10 converged them, and any other method is a single point on those. This sort missed our check against the temperatures at which chlorosilanes begin to exchange Cl for F on fluoride powders, which tests only an order. Over 14 cases, the path's highest point over the free reagent in r²SCAN+rVV10 put 16 of 22 like pairs (73%) in the measured order, where the mark was 75% and chance gives 50%. No other reagent or sort of surface was tested. Si(CH₃)₄, which doesn't react, lay above SiCl₄ on 5 of the 5 fluorides that have both values, where the mark was 5 of 6. No single step's measured barrier was found. RPBE has no dispersion term, so can put a state that dispersion binds, as it does a large adsorbed molecule, far too high. The methods' agreement is therefore also counted without it. A search with twice the effort and another seed led DFT to a highest saddle or a product over 0.1 eV lower in 8 of 28 repeated cases (by up to 1.19 eV), and to another sort of outcome in 3. On bare oxides alone, it found a lower one in 4 of 7. "], "members": [{"member": "0", "note": "F* + BCl₃ → Cl* + BFCl₂. B goes to a terminal F of the same Sn atom.", "r²SCAN+rVV10": 0.48, "HSE06-D3(BJ)": 0.59, "rev-vdW-DF2": 0.54, "RPBE": 1.26, "ωB97M-V": 0.48}, {"member": "1", "note": "F* + BCl₃ → Cl* + BFCl₂. B goes to a terminal F that isn't bonded to that Sn atom. In r²SCAN+rVV10 this path's own products lie 0.6 eV above the saddle. Its path ends far above the lowest product."}, {"member": "2", "note": "F* + BCl₃ → Cl* + BFCl₂. B goes to a terminal F that isn't bonded to that Sn atom. A rearrangement probably hides the desorption's cost, so it may be far too low. The forms with several ligands are from one search alone. Its starting surface lies 0.1 eV above its lowest form. Its starting surface may be metastable. Its own record lists a doubt.", "r²SCAN+rVV10": 0.6, "HSE06-D3(BJ)": 0.72, "rev-vdW-DF2": 0.46, "RPBE": 0.91, "ωB97M-V": 0.58}], "agreement": {"margin": 0.03, "all methods but RPBE": {"on_each_member's_sign": {"agree": 2, "disagree": 0}, "on_each_pair's_order": {"agree": 0, "disagree": 1}}, "all methods": {"on_each_member's_sign": {"agree": 2, "disagree": 0}, "on_each_pair's_order": {"agree": 0, "disagree": 1}}, "HSE06-D3(BJ) against r²SCAN+rVV10": {"on_each_member's_sign": {"agree": 2, "disagree": 0}, "on_each_pair's_order": {"agree": 1, "disagree": 0}, "mean_difference": 0.115, "mean_absolute_difference_as_percent_of_the_mean_size": 21.3, "mean_absolute_difference_in_changes_between_members_as_percent_of_their_mean_size": 8.3}, "rev-vdW-DF2 against r²SCAN+rVV10": {"on_each_member's_sign": {"agree": 2, "disagree": 0}, "on_each_pair's_order": {"agree": 0, "disagree": 1}, "mean_difference": -0.04, "mean_absolute_difference_as_percent_of_the_mean_size": 18.5, "mean_absolute_difference_in_changes_between_members_as_percent_of_their_mean_size": 166.7}, "ωB97M-V against r²SCAN+rVV10": {"on_each_member's_sign": {"agree": 2, "disagree": 0}, "on_each_pair's_order": {"agree": 1, "disagree": 0}, "mean_difference": -0.01, "mean_absolute_difference_as_percent_of_the_mean_size": 1.9, "mean_absolute_difference_in_changes_between_members_as_percent_of_their_mean_size": 16.7}, "RPBE against r²SCAN+rVV10": {"on_each_member's_sign": {"agree": 2, "disagree": 0}, "on_each_pair's_order": {"agree": 0, "disagree": 1}, "mean_difference": 0.545, "mean_absolute_difference_as_percent_of_the_mean_size": 100.9, "mean_absolute_difference_in_changes_between_members_as_percent_of_their_mean_size": 391.7}}}, {"quantity": "the saddle's energy from the gas, in eV", "methods_and_checks": ["A model of a step in thermal atomic layer etching. Materials and reagents are varied systematically, so this pair needn't be a known or workable etch. A star marks what is bound to the surface. Each gas is the one written molecule, though some would condense or form dimers, as those of Al and Ga do strongly. Plane-wave PAW DFT on slabs in the DFT code, with no zero-point terms. A learned potential proposed the structures, r²SCAN+rVV10 converged them, and any other method is a single point on those. This sort missed our check against the temperatures at which chlorosilanes begin to exchange Cl for F on fluoride powders, which tests only an order. Over 14 cases, the path's highest point over the free reagent in r²SCAN+rVV10 put 16 of 22 like pairs (73%) in the measured order, where the mark was 75% and chance gives 50%. No other reagent or sort of surface was tested. Si(CH₃)₄, which doesn't react, lay above SiCl₄ on 5 of the 5 fluorides that have both values, where the mark was 5 of 6. No single step's measured barrier was found. RPBE has no dispersion term, so can put a state that dispersion binds, as it does a large adsorbed molecule, far too high. The methods' agreement is therefore also counted without it. A search with twice the effort and another seed led DFT to a highest saddle or a product over 0.1 eV lower in 8 of 28 repeated cases (by up to 1.19 eV), and to another sort of outcome in 3. On bare oxides alone, it found a lower one in 4 of 7. "], "members": [{"member": "0", "note": "F* + BCl₃ → Cl* + BFCl₂. B goes to a terminal F of the same Sn atom.", "r²SCAN+rVV10": 0.17, "HSE06-D3(BJ)": 0.32, "rev-vdW-DF2": 0.33, "RPBE": 1.26, "ωB97M-V": 0.18}, {"member": "1", "note": "F* + BCl₃ → Cl* + BFCl₂. B goes to a terminal F that isn't bonded to that Sn atom. In r²SCAN+rVV10 this path's own products lie 0.6 eV above the saddle. Its path ends far above the lowest product."}, {"member": "2", "note": "F* + BCl₃ → Cl* + BFCl₂. B goes to a terminal F that isn't bonded to that Sn atom. The forms with several ligands are from one search alone. Its starting surface lies 0.1 eV above its lowest form. Its starting surface may be metastable. Its own record lists a doubt.", "r²SCAN+rVV10": 0.29, "HSE06-D3(BJ)": 0.4, "rev-vdW-DF2": 0.18, "RPBE": 0.91, "ωB97M-V": 0.26}], "agreement": {"margin": 0.03, "all methods but RPBE": {"on_each_member's_sign": {"agree": 2, "disagree": 0}, "on_each_pair's_order": {"agree": 0, "disagree": 1}}, "all methods": {"on_each_member's_sign": {"agree": 2, "disagree": 0}, "on_each_pair's_order": {"agree": 0, "disagree": 1}}, "HSE06-D3(BJ) against r²SCAN+rVV10": {"on_each_member's_sign": {"agree": 2, "disagree": 0}, "on_each_pair's_order": {"agree": 1, "disagree": 0}, "mean_difference": 0.13, "mean_absolute_difference_as_percent_of_the_mean_size": 56.5, "mean_absolute_difference_in_changes_between_members_as_percent_of_their_mean_size": 33.3}, "rev-vdW-DF2 against r²SCAN+rVV10": {"on_each_member's_sign": {"agree": 2, "disagree": 0}, "on_each_pair's_order": {"agree": 0, "disagree": 1}, "mean_difference": 0.025, "mean_absolute_difference_as_percent_of_the_mean_size": 58.7, "mean_absolute_difference_in_changes_between_members_as_percent_of_their_mean_size": 225.0}, "ωB97M-V against r²SCAN+rVV10": {"on_each_member's_sign": {"agree": 2, "disagree": 0}, "on_each_pair's_order": {"agree": 1, "disagree": 0}, "mean_difference": -0.01, "mean_absolute_difference_as_percent_of_the_mean_size": 8.7, "mean_absolute_difference_in_changes_between_members_as_percent_of_their_mean_size": 33.3}, "RPBE against r²SCAN+rVV10": {"on_each_member's_sign": {"agree": 2, "disagree": 0}, "on_each_pair's_order": {"agree": 0, "disagree": 1}, "mean_difference": 0.855, "mean_absolute_difference_as_percent_of_the_mean_size": 371.7, "mean_absolute_difference_in_changes_between_members_as_percent_of_their_mean_size": 391.7}}}, {"quantity": "the adsorption energy, in eV", "methods_and_checks": ["A model of a step in thermal atomic layer etching. Materials and reagents are varied systematically, so this pair needn't be a known or workable etch. A star marks what is bound to the surface. Each gas is the one written molecule, though some would condense or form dimers, as those of Al and Ga do strongly. Plane-wave PAW DFT on slabs in the DFT code, with no zero-point terms. A learned potential proposed the structures, r²SCAN+rVV10 converged them, and any other method is a single point on those. This sort missed our check against the temperatures at which chlorosilanes begin to exchange Cl for F on fluoride powders, which tests only an order. Over 14 cases, the path's highest point over the free reagent in r²SCAN+rVV10 put 16 of 22 like pairs (73%) in the measured order, where the mark was 75% and chance gives 50%. No other reagent or sort of surface was tested. Si(CH₃)₄, which doesn't react, lay above SiCl₄ on 5 of the 5 fluorides that have both values, where the mark was 5 of 6. No single step's measured barrier was found. RPBE has no dispersion term, so can put a state that dispersion binds, as it does a large adsorbed molecule, far too high. The methods' agreement is therefore also counted without it. A search with twice the effort and another seed led DFT to a highest saddle or a product over 0.1 eV lower in 8 of 28 repeated cases (by up to 1.19 eV), and to another sort of outcome in 3. On bare oxides alone, it found a lower one in 4 of 7. "], "members": [{"member": "0", "note": "F* + BCl₃ → Cl* + BFCl₂.", "r²SCAN+rVV10": -0.31, "HSE06-D3(BJ)": -0.27, "rev-vdW-DF2": -0.21, "RPBE": 0.31, "ωB97M-V": -0.3}, {"member": "1", "note": "F* + BCl₃ → Cl* + BFCl₂. Its own record lists a doubt.", "r²SCAN+rVV10": -0.29, "HSE06-D3(BJ)": -0.29, "rev-vdW-DF2": -0.21, "RPBE": 0.24, "ωB97M-V": -0.29}, {"member": "2", "note": "F* + BCl₃ → Cl* + BFCl₂. The forms with several ligands are from one search alone. Its starting surface lies 0.1 eV above its lowest form. Its starting surface may be metastable. Its own record lists a doubt.", "r²SCAN+rVV10": -0.31, "HSE06-D3(BJ)": -0.32, "rev-vdW-DF2": -0.28, "RPBE": 0.13, "ωB97M-V": -0.32}], "agreement": {"margin": 0.03, "all methods but RPBE": {"on_each_member's_sign": {"agree": 3, "disagree": 0}, "on_each_pair's_order": {"agree": 0, "disagree": 0, "too_close_to_tell": 3}}, "all methods": {"on_each_member's_sign": {"agree": 0, "disagree": 3}, "on_each_pair's_order": {"agree": 0, "disagree": 0, "too_close_to_tell": 3}}, "HSE06-D3(BJ) against r²SCAN+rVV10": {"on_each_member's_sign": {"agree": 3, "disagree": 0}, "on_each_pair's_order": {"agree": 0, "disagree": 0, "too_close_to_tell": 3}, "mean_difference": 0.01, "mean_absolute_difference_as_percent_of_the_mean_size": 5.5, "mean_absolute_difference_in_changes_between_members_as_percent_of_their_mean_size": null}, "rev-vdW-DF2 against r²SCAN+rVV10": {"on_each_member's_sign": {"agree": 3, "disagree": 0}, "on_each_pair's_order": {"agree": 0, "disagree": 0, "too_close_to_tell": 3}, "mean_difference": 0.07, "mean_absolute_difference_as_percent_of_the_mean_size": 23.1, "mean_absolute_difference_in_changes_between_members_as_percent_of_their_mean_size": null}, "ωB97M-V against r²SCAN+rVV10": {"on_each_member's_sign": {"agree": 3, "disagree": 0}, "on_each_pair's_order": {"agree": 0, "disagree": 0, "too_close_to_tell": 3}, "mean_difference": 0.0, "mean_absolute_difference_as_percent_of_the_mean_size": 2.2, "mean_absolute_difference_in_changes_between_members_as_percent_of_their_mean_size": null}, "RPBE against r²SCAN+rVV10": {"on_each_member's_sign": {"agree": 0, "disagree": 3}, "on_each_pair's_order": {"agree": 0, "disagree": 0, "too_close_to_tell": 3}, "mean_difference": 0.53, "mean_absolute_difference_as_percent_of_the_mean_size": 174.7, "mean_absolute_difference_in_changes_between_members_as_percent_of_their_mean_size": null}}}, {"quantity": "the reaction energy, in eV", "methods_and_checks": ["A model of a step in thermal atomic layer etching. Materials and reagents are varied systematically, so this pair needn't be a known or workable etch. A star marks what is bound to the surface. Each gas is the one written molecule, though some would condense or form dimers, as those of Al and Ga do strongly. Plane-wave PAW DFT on slabs in the DFT code, with no zero-point terms. A learned potential proposed the structures, r²SCAN+rVV10 converged them, and any other method is a single point on those. This sort missed our check against the temperatures at which chlorosilanes begin to exchange Cl for F on fluoride powders, which tests only an order. Over 14 cases, the path's highest point over the free reagent in r²SCAN+rVV10 put 16 of 22 like pairs (73%) in the measured order, where the mark was 75% and chance gives 50%. No other reagent or sort of surface was tested. Si(CH₃)₄, which doesn't react, lay above SiCl₄ on 5 of the 5 fluorides that have both values, where the mark was 5 of 6. No single step's measured barrier was found. RPBE has no dispersion term, so can put a state that dispersion binds, as it does a large adsorbed molecule, far too high. The methods' agreement is therefore also counted without it. A search with twice the effort and another seed led DFT to a highest saddle or a product over 0.1 eV lower in 8 of 28 repeated cases (by up to 1.19 eV), and to another sort of outcome in 3. On bare oxides alone, it found a lower one in 4 of 7. "], "members": [{"member": "0", "note": "F* + BCl₃ → Cl* + BFCl₂.", "r²SCAN+rVV10": -0.9, "HSE06-D3(BJ)": -0.97, "rev-vdW-DF2": -0.88, "RPBE": -0.75, "ωB97M-V": -0.98}, {"member": "1", "note": "F* + BCl₃ → Cl* + BFCl₂. The surface after is in the lowest form that was found with the ligand on that atom, and not the path's own. In that form, 1 Cl lies under the surface, and no way there was calculated. So that state's energy isn't that of binding on top. Its own record lists a doubt.", "r²SCAN+rVV10": -0.11, "rev-vdW-DF2": -0.23, "RPBE": -0.13, "HSE06-D3(BJ)": -0.28, "ωB97M-V": -0.22}, {"member": "2", "note": "F* + BCl₃ → Cl* + BFCl₂. Its starting surface may be metastable. The surfaces before and after are each in the lowest form that was found with the ligand on that atom, and not the path's own. In that form, 1 Cl lies under the surface, and no way there was calculated. So that state's energy isn't that of binding on top. r²SCAN+rVV10 chose those forms, and in RPBE the path's own product is lower. Its own record lists a doubt.", "r²SCAN+rVV10": -0.15, "rev-vdW-DF2": -0.21, "RPBE": -0.08, "HSE06-D3(BJ)": -0.23, "ωB97M-V": -0.13}], "agreement": {"margin": 0.03, "all methods but RPBE": {"on_each_member's_sign": {"agree": 3, "disagree": 0}, "on_each_pair's_order": {"agree": 2, "disagree": 1}}, "all methods": {"on_each_member's_sign": {"agree": 3, "disagree": 0}, "on_each_pair's_order": {"agree": 2, "disagree": 1}}, "HSE06-D3(BJ) against r²SCAN+rVV10": {"on_each_member's_sign": {"agree": 3, "disagree": 0}, "on_each_pair's_order": {"agree": 2, "disagree": 1}, "mean_difference": -0.107, "mean_absolute_difference_as_percent_of_the_mean_size": 27.6, "mean_absolute_difference_in_changes_between_members_as_percent_of_their_mean_size": 12.7}, "rev-vdW-DF2 against r²SCAN+rVV10": {"on_each_member's_sign": {"agree": 3, "disagree": 0}, "on_each_pair's_order": {"agree": 2, "disagree": 0, "too_close_to_tell": 1}, "mean_difference": -0.0533, "mean_absolute_difference_as_percent_of_the_mean_size": 17.2, "mean_absolute_difference_in_changes_between_members_as_percent_of_their_mean_size": 17.7}, "ωB97M-V against r²SCAN+rVV10": {"on_each_member's_sign": {"agree": 3, "disagree": 0}, "on_each_pair's_order": {"agree": 2, "disagree": 1}, "mean_difference": -0.0567, "mean_absolute_difference_as_percent_of_the_mean_size": 18.1, "mean_absolute_difference_in_changes_between_members_as_percent_of_their_mean_size": 16.5}, "RPBE against r²SCAN+rVV10": {"on_each_member's_sign": {"agree": 3, "disagree": 0}, "on_each_pair's_order": {"agree": 2, "disagree": 1}, "mean_difference": 0.0667, "mean_absolute_difference_as_percent_of_the_mean_size": 20.7, "mean_absolute_difference_in_changes_between_members_as_percent_of_their_mean_size": 21.5}}}]}